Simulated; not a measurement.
{"material": "Sb(0001) on Sc-ended ScB₂(0001) (aluminium diboride structure)", "family": "metal films on borides", "design": {"metal": "Sb(0001)", "substrate": "ScB2(0001):Sc"}, "interface": "Sb(0001) on Sc-ended ScB₂(0001) (aluminium diboride structure)", "metal_structure": "α-arsenic", "model": "A clean film on a clean face, at 0 K. It is strained to a common cell with at least six of its atoms to a layer, and never to a smaller one or a multiple of that, even where the two lattices match, so it usually meets the face at many different sites. The work of adhesion is the work to part them, or twice the metal's surface energy if that is less. The contact angle follows from it by the Young–Dupré equation.", "method": "r²SCAN+rVV10 with PAW at 450 eV, in the DFT code. The learned potential PET-MAD searched for the face's reconstruction and the film's placing, and DFT relaxed the lowest that it found, with the ceramic's lower half held and the film's outer layers rigid. There is no dipole correction. The metal's surface energy is for the film's own strain, by r²SCAN+rVV10, with its own PAW datasets and a smooth cutoff centred on 300 eV. The crystal was strained in the plane as the film is, and its planes' spacing was relaxed. A slab of eight such planes, with one cell in the plane and so no room to reconstruct, was relaxed, and counted from that crystal. With no strain that method gives 0.29 J/m², against 0.30 at 450 eV in the DFT code. Each material's crystal, the ceramic's surface energy and an insulator's band edges were calculated once beforehand, and aren't among this design's timed runs. The crystals and edges are from the DFT code, and a surface energy whose method isn't given above is from the DFT code.", "check_against_measurements": {"summary": "The work of adhesion was compared with published wetting, mostly read at second hand (Samsonov 1973, Passerone 2006 and 2007, and others). Nearly all is of liquid drops, whose works were divided by 0.78, the median ratio of the liquids' measured tensions to the calculated surface energies. On 18 pairs, changes were 1.21 J/m² off, against 1.36 for predicting none. All 18 were calculated to wet fully, though 13 were measured at over 90°, perhaps on oxidised faces. Each value is then twice the metal's surface energy, whatever the substrate. With one disputed pair, Cu on TiB₂, the method is no better than predicting no change. The height is unchecked. Those pairs are all on TiB₂, ZrB₂ and HfB₂, so the other borides are unchecked, as are films of Sb, Bi and compounds.", "properties": {"work of adhesion": {"bar": "missed, with an error in a change of 1.21 J/m² where at most 0.45 was allowed, and 55% of signs right where 80% were needed", "least_change_taken_as_resolved": "1.3 J/m²"}}}, "warnings": ["This face's ending names its highest atoms, or an ionic crystal's highest cation, which needn't make up its whole outer plane."], "caution": "Some of these results are doubtful; see the notes after them.", "work_of_adhesion_J_per_m2": 0.43, "work_to_part_J_per_m2": 1.55, "work_to_part_before_sides_relax_J_per_m2": 1.7, "work_to_part_by_PET_MAD_J_per_m2": 1.48, "given_back_as_sides_relax_J_per_m2": {"film": 0.1, "ceramic": 0.05}, "contact_angle_degrees": 0, "metal_surface_energy_J_per_m2": 0.21, "ceramic_surface_energy_mean_of_both_faces_J_per_m2": 3.67, "first_layer_above_highest_ceramic_atom_angstrom": 2.4, "first_layer_to_nearest_ceramic_atom": {"Sb–B": {"least_angstrom": 4.2, "mean_angstrom": 4.28, "film_atoms": 7, "film_atoms_near_the_least": 6, "near_means_within_angstrom": 0.35}, "Sb–Sc": {"least_angstrom": 2.75, "mean_angstrom": 2.84, "film_atoms": 7, "film_atoms_near_the_least": 7, "near_means_within_angstrom": 0.35}}, "in_the_top_angstrom_of_a_cell_of_the_bare_face": "1 Sc", "area_angstrom2": 102.4, "film_principal_strains": [-0.0502, -0.0502], "angle_as_laid_between_film_shortest_in_plane_bond_and_face_shortest_repeat_degrees": 10.9, "k_mesh": [3, 3, 1], "crystals": ["ScB₂ is indexed in P6/mmm, with a = 3.139 Å, c = 3.518 Å, as DFT relaxed it. It started from the Crystallography Open Database's entry 1510831, which PET-MAD relaxed first.", "Sb is indexed in R-3m, with a = 4.328 Å, c = 11.344 Å, as DFT relaxed it. It started from the Crystallography Open Database's entry 9009655, which PET-MAD relaxed first."], "structure_relaxed_by_PET_MAD": {"cell_angstrom": [[-9.418, 5.438, 0.0], [0.0, -10.875, 0.0], [0.0, 0.0, 31.601]], "elements": ["B", "B", "B", "B", "B", "B", "B", "B", "B", "B", "B", "B", "B", "B", "B", "B", "B", "B", "B", "B", "B", "B", "B", "B", "Sc", "Sc", "Sc", "Sc", "Sc", "Sc", "Sc", "Sc", "Sc", "Sc", "Sc", "Sc", "B", "B", "B", "B", "B", "B", "B", "B", "B", "B", "B", "B", "B", "B", "B", "B", "B", "B", "B", "B", "B", "B", "B", "B", "Sc", "Sc", "Sc", "Sc", "Sc", "Sc", "Sc", "Sc", "Sc", "Sc", "Sc", "Sc", "B", "B", "B", "B", "B", "B", "B", "B", "B", "B", "B", "B", "B", "B", "B", "B", "B", "B", "B", "B", "B", "B", "B", "B", "Sc", "Sc", "Sc", "Sc", "Sc", "Sc", "Sc", "Sc", "Sc", "Sc", "Sc", "Sc", "Sb", "Sb", "Sb", "Sb", "Sb", "Sb", "Sb", "Sb", "Sb", "Sb", "Sb", "Sb", "Sb", "Sb", "Sb", "Sb", "Sb", "Sb", "Sb", "Sb", "Sb", "Sb", "Sb", "Sb", "Sb", "Sb", "Sb", "Sb", "Sb", "Sb", "Sb", "Sb", "Sb", "Sb", "Sb", "Sb", "Sb", "Sb", "Sb", "Sb", "Sb", "Sb"], "positions_angstrom": [[-6.283, -3.626, 5.5], [-7.852, -0.907, 5.5], [-1.574, -6.345, 5.5], [-3.143, -3.626, 5.5], [-4.713, -0.907, 5.5], [-6.283, 1.812, 5.5], [-7.852, 4.531, 5.5], [-0.004, -3.626, 5.5], [-1.574, -0.907, 5.5], [-3.143, 1.812, 5.5], [-4.713, -6.345, 5.5], [-0.004, -9.064, 5.5], [-4.71, -4.535, 5.5], [-6.279, -1.816, 5.5], [-0.0, -7.254, 5.5], [-1.57, -4.535, 5.5], [-3.14, -1.816, 5.5], [-4.71, 0.903, 5.5], [-6.279, 3.622, 5.5], [-7.849, 0.903, 5.5], [-0.0, -1.816, 5.5], [-1.57, 0.903, 5.5], [-3.14, -7.254, 5.5], [-7.849, -4.535, 5.5], [-6.28, -5.439, 7.097], [-7.85, -2.72, 7.097], [-1.571, -8.158, 7.097], [-3.141, -5.439, 7.097], [-4.711, -2.72, 7.097], [-6.28, -0.002, 7.097], [-7.85, 2.717, 7.097], [-0.002, -5.439, 7.097], [-1.571, -2.72, 7.097], [-3.141, -0.002, 7.097], [-4.711, 2.717, 7.097], [-0.002, -0.002, 7.097], [-6.279, -3.625, 8.917], [-7.849, -0.906, 8.917], [-1.57, -6.344, 8.917], [-3.139, -3.625, 8.917], [-4.709, -0.906, 8.917], [-6.279, 1.812, 8.917], [-7.849, 4.531, 8.917], [-0.0, -3.625, 8.917], [-1.57, -0.906, 8.917], [-3.139, 1.812, 8.917], [-4.709, -6.344, 8.917], [0.0, -9.063, 8.917], [-4.709, -4.531, 8.917], [-6.279, -1.812, 8.917], [-0.0, -7.25, 8.917], [-1.57, -4.531, 8.917], [-3.139, -1.812, 8.917], [-4.709, 0.906, 8.917], [-6.279, 3.625, 8.917], [-7.849, 0.906, 8.917], [-0.0, -1.812, 8.917], [-1.57, 0.906, 8.917], [-3.139, -7.25, 8.917], [-7.849, -4.531, 8.917], [-6.284, -5.448, 10.671], [-7.862, -2.719, 10.669], [-1.571, -8.153, 10.686], [-3.131, -5.444, 10.671], [-4.71, -2.716, 10.651], [-6.29, 0.014, 10.669], [-7.85, 2.723, 10.69], [-0.001, -5.433, 10.682], [-1.557, -2.712, 10.671], [-3.137, 0.016, 10.669], [-4.712, 2.723, 10.683], [0.0, 0.003, 10.683], [-6.29, -3.643, 12.413], [-7.867, -0.912, 12.467], [-1.566, -6.347, 12.496], [-3.12, -3.624, 12.415], [-4.722, -0.888, 12.41], [-6.291, 1.815, 12.491], [-7.846, 4.524, 12.492], [-9.414, 1.822, 12.492], [-1.568, -0.888, 12.467], [-3.14, 1.822, 12.493], [-4.698, -6.354, 12.47], [-9.427, -3.626, 12.495], [-4.697, -4.549, 12.417], [-6.3, -1.814, 12.413], [-0.006, -7.256, 12.485], [-1.555, -4.523, 12.468], [-3.129, -1.794, 12.414], [-4.725, 0.917, 12.465], [-6.282, 3.618, 12.503], [-7.856, 0.915, 12.5], [0.01, -1.81, 12.502], [-1.572, 0.915, 12.484], [-3.133, -7.251, 12.486], [-7.849, -4.548, 12.468], [-6.224, -5.414, 14.152], [-7.811, -2.749, 14.144], [-1.57, -8.153, 14.244], [-3.129, -5.387, 14.148], [-4.71, -2.714, 13.989], [-6.288, -0.054, 14.139], [-7.849, 2.721, 14.297], [-0.004, -5.435, 14.211], [-1.615, -2.677, 14.147], [-3.187, -0.011, 14.139], [-4.709, -8.16, 14.214], [0.002, -10.868, 14.213], [-0.628, -3.612, 16.689], [-4.739, -2.752, 16.743], [-3.461, -6.678, 16.709], [-1.957, -10.542, 16.709], [-8.793, -1.886, 16.707], [-7.535, -5.861, 16.686], [-6.026, 1.249, 16.686], [-1.17, -5.879, 18.405], [-5.248, -5.089, 18.401], [-3.797, -8.965, 18.409], [-2.441, -2.021, 18.398], [-9.228, -4.267, 18.41], [-7.866, 2.694, 18.403], [-6.509, -1.123, 18.394], [-0.258, -1.192, 20.81], [-4.294, -0.415, 20.81], [-2.949, -4.299, 20.81], [-1.603, -8.183, 20.81], [-8.33, 0.362, 20.81], [-6.985, -3.522, 20.81], [-5.64, -7.406, 20.81], [-0.706, -3.522, 22.32], [-4.743, -2.745, 22.32], [-3.397, -6.629, 22.32], [-2.052, -10.513, 22.32], [-8.779, -1.968, 22.32], [-7.434, -5.852, 22.32], [-6.088, 1.139, 22.32], [-1.155, -5.852, 24.591], [-5.191, -5.076, 24.591], [-3.846, -8.96, 24.591], [-2.5, -1.968, 24.591], [-9.228, -4.299, 24.591], [-7.882, 2.692, 24.591], [-6.537, -1.192, 24.591], [-0.258, -1.192, 26.101], [-4.294, -0.415, 26.101], [-2.949, -4.299, 26.101], [-1.603, -8.183, 26.101], [-8.33, 0.362, 26.101], [-6.985, -3.522, 26.101], [-5.64, -7.406, 26.101]]}, "structure_relaxed_by_DFT": {"cell_angstrom": [[-9.418, 5.438, 0.0], [0.0, -10.875, 0.0], [0.0, 0.0, 31.601]], "elements": ["B", "B", "B", "B", "B", "B", "B", "B", "B", "B", "B", "B", "B", "B", "B", "B", "B", "B", "B", "B", "B", "B", "B", "B", "Sc", "Sc", "Sc", "Sc", "Sc", "Sc", "Sc", "Sc", "Sc", "Sc", "Sc", "Sc", "B", "B", "B", "B", "B", "B", "B", "B", "B", "B", "B", "B", "B", "B", "B", "B", "B", "B", "B", "B", "B", "B", "B", "B", "Sc", "Sc", "Sc", "Sc", "Sc", "Sc", "Sc", "Sc", "Sc", "Sc", "Sc", "Sc", "B", "B", "B", "B", "B", "B", "B", "B", "B", "B", "B", "B", "B", "B", "B", "B", "B", "B", "B", "B", "B", "B", "B", "B", "Sc", "Sc", "Sc", "Sc", "Sc", "Sc", "Sc", "Sc", "Sc", "Sc", "Sc", "Sc", "Sb", "Sb", "Sb", "Sb", "Sb", "Sb", "Sb", "Sb", "Sb", "Sb", "Sb", "Sb", "Sb", "Sb", "Sb", "Sb", "Sb", "Sb", "Sb", "Sb", "Sb", "Sb", "Sb", "Sb", "Sb", "Sb", "Sb", "Sb", "Sb", "Sb", "Sb", "Sb", "Sb", "Sb", "Sb", "Sb", "Sb", "Sb", "Sb", "Sb", "Sb", "Sb"], "positions_angstrom": [[-6.283, -3.626, 5.5], [-7.852, -0.907, 5.5], [-1.574, -6.345, 5.5], [-3.143, -3.626, 5.5], [-4.713, -0.907, 5.5], [-6.283, 1.812, 5.5], [-7.852, 4.531, 5.5], [-0.004, -3.626, 5.5], [-1.574, -0.907, 5.5], [-3.143, 1.812, 5.5], [-4.713, -6.345, 5.5], [-0.004, -9.064, 5.5], [-4.71, -4.535, 5.5], [-6.279, -1.816, 5.5], [-0.0, -7.254, 5.5], [-1.57, -4.535, 5.5], [-3.14, -1.816, 5.5], [-4.71, 0.903, 5.5], [-6.279, 3.622, 5.5], [-7.849, 0.903, 5.5], [-0.0, -1.816, 5.5], [-1.57, 0.903, 5.5], [-3.14, -7.254, 5.5], [-7.849, -4.535, 5.5], [-6.28, -5.439, 7.097], [-7.85, -2.72, 7.097], [-1.571, -8.158, 7.097], [-3.141, -5.439, 7.097], [-4.711, -2.72, 7.097], [-6.28, -0.002, 7.097], [-7.85, 2.717, 7.097], [-0.002, -5.439, 7.097], [-1.571, -2.72, 7.097], [-3.141, -0.002, 7.097], [-4.711, 2.717, 7.097], [-0.002, -0.002, 7.097], [-6.279, -3.625, 8.917], [-7.849, -0.906, 8.917], [-1.57, -6.344, 8.917], [-3.139, -3.625, 8.917], [-4.709, -0.906, 8.917], [-6.279, 1.812, 8.917], [-7.849, 4.531, 8.917], [0.0, -3.625, 8.917], [-1.57, -0.906, 8.917], [-3.139, 1.812, 8.917], [-4.709, -6.344, 8.917], [0.0, -9.063, 8.917], [-4.709, -4.531, 8.917], [-6.279, -1.812, 8.917], [0.0, -7.25, 8.917], [-1.57, -4.531, 8.917], [-3.139, -1.812, 8.917], [-4.709, 0.906, 8.917], [-6.279, 3.625, 8.917], [-7.849, 0.906, 8.917], [0.0, -1.812, 8.917], [-1.57, 0.906, 8.917], [-3.139, -7.25, 8.917], [-7.849, -4.531, 8.917], [-6.282, -5.451, 10.653], [-7.858, -2.724, 10.651], [-1.57, -8.157, 10.666], [-3.133, -5.445, 10.652], [-4.71, -2.72, 10.628], [-6.289, 0.007, 10.652], [-7.849, 2.718, 10.672], [-0.0, -5.436, 10.663], [-1.559, -2.716, 10.652], [-3.138, 0.009, 10.65], [-4.712, 2.718, 10.663], [0.002, -0.003, 10.663], [-6.286, -3.64, 12.409], [-7.862, -0.906, 12.443], [-1.566, -6.348, 12.468], [-3.126, -3.626, 12.408], [-4.717, -0.895, 12.406], [-6.287, 1.815, 12.471], [-7.849, 4.523, 12.474], [-9.413, 1.815, 12.472], [-1.562, -0.898, 12.443], [-3.14, 1.817, 12.465], [-4.706, -6.356, 12.446], [-9.424, -3.63, 12.466], [-4.706, -4.544, 12.411], [-6.293, -1.812, 12.409], [-0.006, -7.251, 12.461], [-1.559, -4.527, 12.443], [-3.133, -1.803, 12.409], [-4.721, 0.914, 12.441], [-6.284, 3.616, 12.472], [-7.856, 0.912, 12.47], [0.007, -1.811, 12.471], [-1.569, 0.909, 12.46], [-3.14, -7.255, 12.462], [-7.852, -4.546, 12.444], [-6.237, -5.426, 14.114], [-7.825, -2.744, 14.087], [-1.571, -8.159, 14.186], [-3.131, -5.406, 14.09], [-4.709, -2.719, 13.958], [-6.292, -0.044, 14.102], [-7.851, 2.716, 14.25], [-0.006, -5.443, 14.169], [-1.601, -2.688, 14.107], [-3.175, -0.008, 14.082], [-4.707, -8.162, 14.17], [-0.004, -10.87, 14.172], [-0.623, -3.584, 16.637], [-4.746, -2.749, 16.712], [-3.443, -6.666, 16.643], [-1.973, -10.542, 16.646], [-8.781, -1.896, 16.646], [-7.52, -5.886, 16.635], [-6.055, 1.243, 16.637], [-1.149, -5.861, 18.352], [-5.248, -5.092, 18.389], [-3.822, -8.95, 18.354], [-2.452, -2.013, 18.39], [-9.229, -4.292, 18.356], [-7.872, 2.693, 18.393], [-6.513, -1.127, 18.393], [-0.254, -1.191, 20.804], [-4.291, -0.414, 20.804], [-2.946, -4.298, 20.804], [-1.6, -8.182, 20.804], [-8.327, 0.363, 20.804], [-6.982, -3.521, 20.804], [-5.636, -7.405, 20.804], [-0.703, -3.521, 22.314], [-4.739, -2.744, 22.314], [-3.394, -6.628, 22.314], [-2.048, -10.513, 22.314], [-8.776, -1.968, 22.314], [-7.43, -5.852, 22.314], [-6.085, 1.14, 22.314], [-1.152, -5.852, 24.585], [-5.188, -5.075, 24.585], [-3.842, -8.959, 24.585], [-2.497, -1.968, 24.585], [-9.224, -4.298, 24.585], [-7.879, 2.693, 24.585], [-6.533, -1.191, 24.585], [-0.254, -1.191, 26.095], [-4.291, -0.414, 26.095], [-2.946, -4.298, 26.095], [-1.6, -8.182, 26.095], [-8.327, 0.363, 26.095], [-6.982, -3.521, 26.095], [-5.636, -7.405, 26.095]]}, "work_of_adhesion_is_capped": "The calculated work to part is larger than the metal's own work of cohesion, so the work of adhesion is the latter. The work to part is the interface's, and a margin of under about 0.1 J/m² doesn't settle which would break first.", "notes_on_the_results": {"warnings": ["To fit the cell, the film's area is reduced by over 5%. The metal's surface energy is that strained film's. The comparison with measurements used unstrained ones, so it doesn't test this one.", "The work to part, the contact angle and any cap on the work of adhesion are the strained film's too. A thick film or a drop would shed the strain, and its values would need a less strained cell."]}, "run_times": ["search of a film's placings with PET-MAD (150 atoms): 43 s on 16 vCPUs (AMD EPYC).", "r²SCAN+rVV10 relaxation of a slab, 5 runs (42 to 150 atoms): 41 to 629 s each on 16 vCPUs (AMD EPYC, Intel Xeon).", "r²SCAN+rVV10 relaxation of a metal's crystal and slab, 2 runs (8 atoms): 34 to 48 s each on 16 vCPUs (Intel Xeon)."]}